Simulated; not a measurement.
{"formula": "Ca2AgIn", "space_group": "Fm-3m", "property": "Bader charges", "method": {"name": "r²SCAN, with Bader's analysis of the density", "program": "our DFT code", "known_error": "In our tests on over 100 crystals, our DFT code's and VASP's mean charges of an element differed by 0.01 e in the median, and by about 0.3 e at most, in perchlorates, where our DFT code's match a calculation with all the electrons."}, "notes": ["A Bader charge is not an oxidation state: in a salt it's usually smaller, and in an alloy it also counts how the atoms share the space.", "Our own script averages the atoms' charges, and gives any maximum of the density on a bond between two like atoms of a non-metal or metalloid to those atoms.", "Electrons between the atoms, as in an electride, count as an atom's unless the density has a maximum there."], "caution": "The crystal's structure or ground state is in some doubt; see the notes after the results.", "values": {"mean_charges_e": {"Ca": 1.33, "Ag": -1.2, "In": -1.46}, "mean_basin_volumes_Å3": {"Ca": 15.3, "Ag": 35.0, "In": 41.4}}, "structure": {"cell": {"a": 7.538}, "sites": [["Ca", "8c", 0.25, 0.25, 0.25], ["Ag", "4a", 0, 0, 0], ["In", "4b", 0.5, 0.5, 0.5]], "relaxed_in": "r²SCAN", "starting_structure": "a calculated one from the Alexandria database"}, "ground_state": {"method": "r²SCAN", "program": "our DFT code", "energy_above_hull_meV_per_atom": 30, "magnetic_order": "none"}, "notes_on_the_results": {"notes": ["The remaining notes are on the crystal's structure and ground state.", "Another structure of this formula, one from Alexandria in space group P2/m, lies 10 meV per atom below the crystal."]}, "run_times": {"this_property": ["Our DFT code, r²SCAN single point with Bader charges (4 atoms, 2,000 k-points): 14 s on 4 vCPUs (Intel Xeon)."]}}